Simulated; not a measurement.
{"formula": "Co21Ge2B6", "space_group": "Fm-3m", "property": "vacancy", "of": {"defect": "Co vacancy", "site": ["Co", "4a", 0, 0, 0], "charge": 0}, "method": {"name": "r²SCAN supercell, relaxed in a fixed cell", "program": "dft", "known_error": "In 25 pure metals the vacancy's energy was 0.3 eV from the measured one on average and up to 1.1 eV off; no alloy or metallic compound was checked, and of magnetic compounds only two oxides, whose O vacancies were 0.3 and 0.9 eV too high."}, "notes": ["It is in a ferromagnetic supercell of 116 atoms that repeats every 10.4 Å.", "An element's sites are numbered in the order in which the structure lists them.", "The remaining notes are on the crystal's structure and ground state.", "r²SCAN puts the magnetic metals Cr, Fe and Co too low in energy beside many of their compounds, so one that has been made can seem unstable, most of all where that element is among its competing phases.", "r²SCAN can give a metal moments that are too large, or that the real one lacks, and can choose the wrong order."], "caution": "Some of these results are doubtful; see the notes after them.", "values": {"formation_energy_with_its_atom_put_in_its_element_eV": 0.92, "the_same_with_no_atom_moved_eV": 1.1, "element_as": "ferromagnetic fcc Co (space group Fm-3m, lower in r²SCAN than its usual form)", "change_of_net_moment_muB": -0.6}, "structure": {"cell": {"a": 10.384}, "sites": [["Co", "4a", 0, 0, 0], ["Co", "32f", 0.3802, 0.3802, 0.3802], ["Co", "48h", 0, 0.1698, 0.1698], ["Ge", "8c", 0.25, 0.25, 0.25], ["B", "24e", 0.2788, 0, 0]], "relaxed_in": "r²SCAN", "starting_structure": "a calculated one from the Materials Project"}, "ground_state": {"method": "r²SCAN", "program": "dft", "energy_above_hull_meV_per_atom": 27, "magnetic_order": "ferromagnetic"}, "notes_on_the_results": {"notes": ["Of the sites that DFT relaxed, the cheapest is Co1.", "Relaxing moves the nearest atoms: 12 Co by 0.06 Å inwards; 6 B by 0.03 Å outwards.", "A learned potential (PET-OMat) gave DFT its first guesses, and found no other low minimum by pushing the atoms around this vacancy. Also relaxed: Co3, 0.67 eV higher (its largest move is Co's 0.16 Å); Co2, 0.69 eV higher (its largest move is Ge's 0.35 Å). That comparison is only on the relaxation's coarser k-points.", "The crystal lies above a mixture that has elemental Co, so Co's chemical potential in it may be above the element's, which would raise the energy by as much."]}, "run_times": {"this_property": ["Choice of a supercell: 1 s on 16 vCPUs (AMD EPYC).", "The learned potential PET-OMat, relaxations of a supercell with a vacancy (115 atoms, 3 defect positions): 66 s on 16 vCPUs (AMD EPYC).", "r²SCAN relaxation in a fixed cell, 3 runs (115 atoms, 3×3×3 k-mesh, spin-polarised): from 3.1 min (7 steps) to 14 min (6 steps) on 16 vCPUs (AMD EPYC), summing to 25 min.", "r²SCAN single point (29 atoms, 8×8×8 k-mesh, spin-polarised): 28 s on 16 vCPUs (AMD EPYC).", "r²SCAN single point (29 atoms, 108 k-points, spin-polarised): 38 s on 4 vCPUs (AMD EPYC).", "r²SCAN single point, 4 runs (115 atoms, spin-polarised): from 69 s to 4.7 min (both of those: 3×3×3 k-mesh) on 16 vCPUs (AMD EPYC), summing to 12 min.", "r²SCAN relaxation in a fixed cell, 2 runs (3×3×3 k-mesh, spin-polarised): 1.8 min (116 atoms, 4 steps) and 4.6 min (115 atoms, 6 steps) on 16 vCPUs (AMD EPYC).", "Together these used 12 vCPU-hours.", "Its runs, timed or not, include those on the perfect crystal, but not any shared ones behind its element's energy."]}}